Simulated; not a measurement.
{"formula": "NaTlCa2Cl8", "space_group": "P2/m", "property": "relaxed structure and formation energy", "method": {"name": "r²SCAN+rVV10", "program": "dft"}, "notes": ["A learned potential took the relaxation's first steps, and DFT finished it. No distortion of lower symmetry was looked for, except any that an order of spins or orbitals brings, so the crystal may be unstable against one.", "The values with spin–orbit coupling rest on a further run, with no atom moved. All the others leave it out.", "The hull is built from a list of measured and predicted phases of these elements, in the same method. Most of those were relaxed by a learned potential and then loosely by DFT, which in a few left the potential's cell as it was.", "Without spin–orbit coupling, which lowers free atoms of Tl, Pb, Bi and Po, the cohesive energy is too high.", "A label such as Cl1 counts that element's sites, in the structure's order.", "The formation energy is relative to bcc Na, hcp Tl, fcc Ca and Cl₂ molecules.", "Our list of phases has no other structure of this formula, so none was compared.", "The gap of a halide in r²SCAN+rVV10 is typically 25 to 35% too narrow, by our tests."], "values": {"formation_energy_eV_per_atom": -2.051, "energy_above_hull_meV_per_atom": 24, "cohesive_energy_eV_per_atom": 3.59, "band_gap_eV": 2.4, "gap_is_direct": false, "least_direct_gap_eV": 2.52, "density_g_per_cm3": 3.08, "volume_Å3_per_atom": 26.6, "magnetic_order": "none", "formation_energy_with_spin_orbit_eV_per_atom": -2.043, "band_gap_with_spin_orbit_eV": 2.41, "least_direct_gap_with_spin_orbit_eV": 2.53, "dimensions_of_bonding": 3, "is_polar": false, "nearest_neighbours_Å": {"Tl–Cl": 2.57, "Ca–Cl": 2.67, "Na–Cl": 2.71}, "neighbours": {"Na": "6 Cl (2 at 2.71 and 4 at 2.80 Å) [NaCl₆ octahedron, angles 77 to 103°]", "Tl": "6 Cl (4 at 2.57 and 2 at 2.69 Å) [TlCl₆ octahedron, angles 85 to 95°]", "Ca": "6 Cl (2 at 2.67 and 4 at 2.76 Å) [CaCl₆ octahedron, angles 82 to 97°]", "Cl1": "2 Ca at 2.67 Å and 1 Na at 2.71 Å", "Cl2": "1 Tl at 2.69 Å and 2 Ca at 2.76 Å", "Cl3": "1 Tl at 2.57 Å, 1 Ca at 2.76 Å and 1 Na at 2.80 Å"}, "lowest_mixture_of_other_formulas": [{"formula": "CaCl2", "space_group": "Pbca", "share_of_atoms": 0.5, "formation_energy_eV_per_atom": -2.808, "structure_is_by_analogy": true}, {"formula": "Na3TlCl6", "space_group": "P-31c", "share_of_atoms": 0.278, "formation_energy_eV_per_atom": -1.665, "structure_is_by_analogy": true}, {"formula": "TlCl3", "space_group": "C2/m", "share_of_atoms": 0.222, "formation_energy_eV_per_atom": -0.939, "structure_is_from": "the Materials Project"}], "energy_above_that_mixture_meV_per_atom": 24}, "structure": {"cell": {"a": 6.088, "b": 8.159, "c": 6.426, "beta": 90.01}, "sites": [["Na", "1a", 0, 0, 0], ["Tl", "1b", 0, 0.5, 0], ["Ca", "2l", 0.5, 0.2453, 0.5], ["Cl", "2m", 0.2646, 0, 0.6612], ["Cl", "2n", 0.2508, 0.5, 0.656], ["Cl", "4o", 0.2384, 0.2679, 0.1503]], "relaxed_in": "r²SCAN+rVV10", "before_relaxation": {"source": "a calculated one from the Alexandria database", "space_group": "P2/m", "cell": {"a": 6.286, "b": 8.313, "c": 6.536, "beta": 90.11}, "sites": [["Na", "1a", 0, 0, 0], ["Tl", "1b", 0, 0.5, 0], ["Ca", "2l", 0.5, 0.2467, 0.5], ["Cl", "2m", 0.2817, 0, 0.6688], ["Cl", "2n", 0.2678, 0.5, 0.6686], ["Cl", "4o", 0.2234, 0.2685, 0.163]]}}, "notes_on_the_results": {"notes": ["Through its 6 Cl, Na shares edges with 2 Tl, and corners with 8 Ca. Through its 6 Cl, Tl shares edges with 2 Na, and corners with 8 Ca. Through its 6 Cl, Ca shares edges with 2 Ca, and corners with 4 Na and 4 Tl.", "The CaCl₂ in the mixture lies 10 meV per atom below a measured form, which is in space group Pnnm (COD 1011280).", "No moments survive from a start with parallel spins.", "The band gap is indirect, from the zone-boundary point k = (0.5, 0.5, 0) to the zone-boundary point k = (0.5, 0, −0.5). The least direct gap lies at the zone-boundary point k = (0.5, 0, −0.5). Here k is in the reciprocal axes of the conventional cell."], "on_the_method": {"known_error": "On compounds with a large volume per atom in our tests, it missed measured formation enthalpies by 0.06 eV per atom and volumes by 1.7% on average. Its competing phases and elements may have used any of our builds. Put on one zero, their energies agreed within 0.13 meV per atom in nine of ten, but about one magnetic run in fifty ended in another state."}}, "run_times": {"relaxation_and_ground_state": ["The learned potential PET-MAD, first guess at the structure, which DFT may not use (12 atoms): 19 s on 4 vCPUs (AMD EPYC).", "r²SCAN+rVV10 single point, 2 runs (12 atoms): 11 s (24 k-points) and 14 s (36 k-points, spin-polarised) on 4 vCPUs (Intel Xeon).", "r²SCAN+rVV10 single point (12 atoms, 108 k-points): 9 s on 16 vCPUs (Intel Xeon).", "r²SCAN+rVV10 relaxation (12 atoms, 36 k-points, 5 steps): 10 s on 16 vCPUs (Intel Xeon).", "r²SCAN+rVV10 single point with band energies (12 atoms, 36 k-points, bands at 73 k-points): 13 s on 16 vCPUs (Intel Xeon).", "r²SCAN+rVV10 single point with band energies, 2 runs (12 atoms, 36 k-points): 15 s (bands at 10 k-points) and 23 s (bands at 26 k-points) on 4 vCPUs (Intel Xeon).", "r²SCAN+rVV10+SOC single point with band energies (12 atoms, 24 k-points, bands at 11 k-points): 5 s on 16 vCPUs (AMD EPYC).", "Together these used 15 vCPU-minutes."]}}